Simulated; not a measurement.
{"layers_of": "H", "formula": "H", "series": "Only the coverage changes.", "face": "ScSi(010)", "about": "Part of a network of reactions for the thermal atomic layer deposition of ScSi on itself. The slab was cut from the crystal at rev-vdW-DF2's lattice (a = 3.975, b = 9.870, c = 3.658 Å), and is 7.6 Å thick, with its lowest 50% of atoms held and Sc and Si outermost. In rev-vdW-DF2 it had the lowest surface energy of 26 endings of 9 low-index faces that aren't polar, each in its smallest cell, at chemical potentials midway between those of the film's equilibria with its two neighbouring solids. In rev-vdW-DF2's tests of this slab with Cl, CO and an adatom, a finer k-mesh than the energies' moved an energy of adsorption by up to 0.01 eV (0.6%), a wider cell (where the site was the same) by 0.007 eV (0.3%), and more held layers by 0.02 eV (1.1%), where the percentages are of those energies' mean size. Its low work function can bring the program's warning of density in the vacuum, but 7.5 Å more vacuum moved the energies of HN(CH₃)₂, CH₃ and Br by at most 0.001 eV (0.1% of their binding).", "method": "Plane-wave PAW DFT in our DFT code. rev-vdW-DF2 made the structures and vibrations, from starts that learned potentials proposed, and r²SCAN+rVV10, optB88-vdW and RPBE are single points on those structures. optB88-vdW is close kin to rev-vdW-DF2, so their agreement shows little. RPBE has no dispersion, so it binds large fragments too weakly, to the slab and to each other. A star marks what is adsorbed. Energies are electronic, with no zero-point energy unless they say so. PET-MAD ran with D3 dispersion. The slab is Sc32Si32, with its lowest 32 atoms held, in a cell of 1.16 nm² by 22.5 Å, with a dipole correction. Its k-mesh is 2×2 shifted for structures and 3×3 for energies, which are extrapolated from a Gaussian smearing of 0.2 eV. Each energy had a search for lower electronic states. rev-vdW-DF2's also tested for a magnet, and the other methods have spin only where it found one. Each layer is the lowest that was found with every copy whole and touching the slab, and with no atom of the slab over about 1.8 Å from its site. It has to repeat with the cell, so an order that doesn't fit is missed. Copies may not come within bonding distance, of about 1.25 single bonds, except by metal, Si or B atoms, or as bare P. Nothing here tests a layer against breaking up, or against a compound of the film.", "known_errors": ["Against 9 binding energies of H, O and small molecules on Ru, Rh and Ir, derived from measurements, the mean absolute error was 0.33 eV (29% of the mean size) in rev-vdW-DF2, 0.49 (43%) in r²SCAN+rVV10, 0.33 (29%) in optB88-vdW and 0.29 (25%) in RPBE. In rev-vdW-DF2, all of them were too strong. RPBE's error is mostly that of NH₃ and two alkanes, which it binds too weakly or not at all. In rev-vdW-DF2, 7 differences between them of over 0.2 eV (0.61 on average) were 25% off, and 100% had the right sign. So rev-vdW-DF2 missed our pass mark (0.2 eV and 25%, with differences under 50% off and 85% right in sign). Trends between faces are barely tested. No measured case had a halogen, a precursor or a large ligand, or was on Mo or a compound.", "Against the 7 densest layers seen in vacuum on Ru and Rh, the mean absolute error was 0.10 of a layer (17% of the mean size) in rev-vdW-DF2, 0.14 (23%) in r²SCAN+rVV10, 0.10 (17%) in optB88-vdW and 0.08 (14%) in RPBE. Ours end where one more molecule binds by under 30 kT, partly at assumed temperatures, and Cl's and Br's were 56% and 31% too dense in rev-vdW-DF2, though slow sticking may limit the measured ones. Against 2 measured falls of binding with coverage on Ru, the mean absolute error was 0.18 eV (41% of the mean size) in rev-vdW-DF2, 0.15 (34%) in r²SCAN+rVV10, 0.18 (40%) in optB88-vdW and 0.07 (16%) in RPBE. So rev-vdW-DF2 met our pass mark (20% in the layers, and 0.2 eV and 50% in the falls). No measured case was of a large ligand, or on Mo or a compound.", "For 42 random fragments and faces, a search twice as long from another seed differed by 0.010 eV a copy on average over 216 counts (4% of their mean change with coverage), and 0.24 at worst, where no atom of the slab had moved by over 0.8 Å. Where one had, it was 0.037 eV a copy on average over 69 counts (11% of their mean change with coverage), and 0.23 at worst.", "In 54 random cases with no spin in the narrower cells, VASP's r²SCAN+rVV10 gave the changes in a copy's mean energy with coverage within 0.011 eV of this program's on average (2.4% of their mean size), and 0.05 eV at worst."], "search": "At each count the learned potential PET-MAD began 64 to 112 relaxations, of ordered and random arrangements and of changes to the lowest. Another learned potential also ranked the lowest, with short anneals. DFT relaxed up to 4 of each count, and a lower one may exist.", "reaction": "½ H2(g) → H*", "how_to_read": "A further copy's energy is the mean for those added since the row before. Structures have z from the clean slab's highest atom. Only the last listed copy vibrates, with everything else still, and it needn't be a typical one.", "clean_face_in_rev-vdW-DF2": {"sides_Å": [[10.8, 0.0], [-0.9, 10.77]], "repeats_of_its_smallest_cell": 8, "work_function_eV": 2.93, "highest_atoms_Å": "Si 6.81 7.40 -2.08; Si 1.41 7.40 -2.08; Si 4.34 4.71 -2.08; Si 7.26 2.02 -2.08; Si 9.74 4.71 -2.08; Si 1.86 2.02 -2.08; Si 3.89 10.10 -2.08; Si 9.29 10.10 -2.08; Si 5.58 6.06 -0.42; Si 0.17 6.06 -0.42; Si 3.10 3.37 -0.42; Si 6.02 0.67 -0.42; Si 8.50 3.37 -0.42; Si 0.62 0.67 -0.42; Si 2.65 8.75 -0.42; Si 8.05 8.75 -0.42; Sc 8.28 6.06 0.00; Sc 2.87 6.06 0.00; Sc 5.80 3.37 0.00; Sc 8.72 0.67 0.00; Sc 0.40 3.37 0.00; Sc 3.32 0.67 0.00; Sc 5.35 8.75 0.00; Sc -0.05 8.75 0.00"}, "layers": [{"copies": 1, "per_nm²": 0.9, "each_further_copy_eV": {"rev-vdW-DF2": -0.38, "r²SCAN+rVV10": -0.43, "optB88-vdW": -0.41, "RPBE": -0.31, "range": "0.12 eV, 31% of their mean size (0.05 eV without RPBE)", "signs": "agree"}, "in_rev-vdW-DF2": {"copies_by_their_bonds": {"H to 2 Sc": 1}, "bonds_to_the_slab_Å": {"H–Sc": "2.06"}, "mean_bader_charge_e": -0.63, "work_function_eV": 3.1, "largest_move_of_a_slab_atom_Å": 0.23, "the_last_copy's_wavenumbers_cm-1": "587 880 936", "structure_Å": "H -1.29 7.40 1.37"}}, {"copies": 3, "per_nm²": 2.6, "each_further_copy_eV": {"rev-vdW-DF2": -0.39, "r²SCAN+rVV10": -0.42, "optB88-vdW": -0.41, "RPBE": -0.29, "range": "0.13 eV, 34% of their mean size (0.03 eV without RPBE)", "signs": "agree"}, "mean_of_all_copies_eV": {"rev-vdW-DF2": -0.38, "r²SCAN+rVV10": -0.43, "optB88-vdW": -0.41, "RPBE": -0.29}, "in_rev-vdW-DF2": {"copies_by_their_bonds": {"H to 2 Sc": 3}, "bonds_to_the_slab_Å": {"H–Sc": "2.04 to 2.05"}, "to_the_nearest_other_copy_Å": "3.98 to 3.99", "mean_bader_charge_e": -0.62, "work_function_eV": 3.46, "largest_move_of_a_slab_atom_Å": 0.22, "the_last_copy's_wavenumbers_cm-1": "576 873 971", "structure_Å": "H -0.84 2.02 1.33; H 7.03 4.72 1.34; H 1.19 10.09 1.34"}}, {"copies": 6, "per_nm²": 5.2, "each_further_copy_eV": {"rev-vdW-DF2": -0.11, "r²SCAN+rVV10": -0.12, "optB88-vdW": -0.14, "RPBE": 0.01, "range": "0.15 eV, of values near zero (0.03 eV without RPBE)", "signs": "too near zero to tell"}, "mean_of_all_copies_eV": {"rev-vdW-DF2": -0.25, "r²SCAN+rVV10": -0.27, "optB88-vdW": -0.28, "RPBE": -0.14}, "in_rev-vdW-DF2": {"copies_by_their_bonds": {"H to 2 Sc": 6}, "bonds_to_the_slab_Å": {"H–Sc": "2.02 to 2.09"}, "to_the_nearest_other_copy_Å": "2.69 to 3.95", "mean_bader_charge_e": -0.6, "work_function_eV": 3.98, "largest_move_of_a_slab_atom_Å": 0.37, "the_last_copy's_wavenumbers_cm-1": "565 832 980", "structure_Å": "H 6.84 7.46 1.14; H 9.52 7.52 1.34; H 1.59 4.64 1.32; H 4.54 2.02 1.32; H 9.98 2.03 1.37; H 6.74 10.16 1.34"}}, {"copies": 8, "per_nm²": 6.9, "each_further_copy_eV": {"rev-vdW-DF2": -0.02, "r²SCAN+rVV10": -0.05, "optB88-vdW": -0.02, "RPBE": 0.15, "range": "0.20 eV, of values near zero (0.03 eV without RPBE)", "signs": "differ, but only by RPBE's"}, "mean_of_all_copies_eV": {"rev-vdW-DF2": -0.19, "r²SCAN+rVV10": -0.22, "optB88-vdW": -0.21, "RPBE": -0.07}, "in_rev-vdW-DF2": {"copies_by_their_bonds": {"H to 2 Sc": 6, "H to 2 Sc and 1 Si": 2}, "bonds_to_the_slab_Å": {"H–Sc": "2.02 to 2.22", "H–Si": "1.70"}, "to_the_nearest_other_copy_Å": "2.40 to 3.23", "mean_bader_charge_e": -0.61, "work_function_eV": 4.01, "largest_move_of_a_slab_atom_Å": 0.36, "the_last_copy_is_bonded": "H to 2 Sc", "the_last_copy's_wavenumbers_cm-1": "555 842 980", "structure_Å": "H 6.86 7.46 1.09; H 4.54 1.95 1.33; H 1.60 4.71 1.33; H 6.67 10.15 1.35; H 3.60 9.55 0.72; H 1.96 7.80 0.73; H 1.25 10.07 1.34; H 9.58 7.52 1.35"}}, {"copies": 11, "per_nm²": 9.5, "each_further_copy_eV": {"rev-vdW-DF2": -0.04, "r²SCAN+rVV10": -0.05, "optB88-vdW": -0.05, "RPBE": 0.11, "range": "0.16 eV, of values near zero (0.01 eV without RPBE)", "signs": "differ, but only by RPBE's"}, "mean_of_all_copies_eV": {"rev-vdW-DF2": -0.15, "r²SCAN+rVV10": -0.17, "optB88-vdW": -0.17, "RPBE": -0.02}, "in_rev-vdW-DF2": {"copies_by_their_bonds": {"H to 2 Sc": 7, "H to 2 Sc and 1 Si": 4}, "bonds_to_the_slab_Å": {"H–Sc": "2.03 to 2.23", "H–Si": "1.71 to 1.72"}, "to_the_nearest_other_copy_Å": "2.38 to 3.13", "mean_bader_charge_e": -0.61, "work_function_eV": 4.23, "largest_move_of_a_slab_atom_Å": 0.4, "the_last_copy_is_bonded": "H to 2 Sc", "the_last_copy's_wavenumbers_cm-1": "604 817 972", "structure_Å": "H 4.18 4.58 1.11; H 7.31 7.96 0.67; H 4.44 1.95 1.36; H 9.98 1.99 1.38; H 8.96 9.71 0.64; H 1.55 4.58 1.36; H 6.66 10.16 1.30; H 3.56 9.51 0.75; H 1.94 7.73 0.74; H 1.21 10.06 1.34; H 9.55 7.44 1.30"}}, {"copies": 14, "per_nm²": 12.0, "each_further_copy_eV": {"rev-vdW-DF2": -0.08, "r²SCAN+rVV10": -0.11, "optB88-vdW": -0.06, "RPBE": 0.1, "range": "0.21 eV, of values near zero (0.05 eV without RPBE)", "signs": "differ, but only by RPBE's"}, "mean_of_all_copies_eV": {"rev-vdW-DF2": -0.13, "r²SCAN+rVV10": -0.16, "optB88-vdW": -0.14, "RPBE": 0.01}, "in_rev-vdW-DF2": {"copies_by_their_bonds": {"H to 2 Sc and 1 Si": 8, "H to 2 Sc": 6}, "bonds_to_the_slab_Å": {"H–Sc": "2.05 to 2.20", "H–Si": "1.72"}, "to_the_nearest_other_copy_Å": "2.41 to 2.50", "mean_bader_charge_e": -0.62, "work_function_eV": 4.25, "largest_move_of_a_slab_atom_Å": 0.29, "the_last_copy_is_bonded": "H to 2 Sc", "the_last_copy's_wavenumbers_cm-1": "591 828 967", "structure_Å": "H 3.56 9.55 0.74; H 1.93 7.77 0.74; H 3.83 4.16 0.68; H 7.31 7.95 0.68; H 6.62 10.16 1.32; H 1.20 10.08 1.37; H 8.95 9.73 0.64; H 4.53 1.95 1.33; H 9.58 7.44 1.32; H 9.22 4.34 0.74; H 7.59 2.56 0.74; H 2.20 2.38 0.64; H 9.95 2.03 1.37; H 1.57 4.67 1.33"}}, {"copies": 16, "per_nm²": 13.8, "each_further_copy_eV": {"rev-vdW-DF2": 0.04, "r²SCAN+rVV10": 0.06, "optB88-vdW": 0.03, "RPBE": 0.19, "range": "0.16 eV, of values near zero (0.03 eV without RPBE)", "signs": "too near zero to tell"}, "mean_of_all_copies_eV": {"rev-vdW-DF2": -0.11, "r²SCAN+rVV10": -0.13, "optB88-vdW": -0.12, "RPBE": 0.03}, "in_rev-vdW-DF2": {"copies_by_their_bonds": {"H to 2 Sc and 1 Si": 8, "H to 2 Sc": 8}, "bonds_to_the_slab_Å": {"H–Sc": "2.09 to 2.12", "H–Si": "1.70"}, "to_the_nearest_other_copy_Å": "2.41 to 2.43", "mean_bader_charge_e": -0.61, "work_function_eV": 4.62, "largest_move_of_a_slab_atom_Å": 0.29, "the_last_copy_is_bonded": "H to 2 Sc", "the_last_copy's_wavenumbers_cm-1": "592 786 912", "structure_Å": "H 7.23 7.86 0.68; H 8.87 9.64 0.68; H 1.83 7.86 0.68; H 9.32 4.25 0.68; H 7.02 4.73 1.30; H 1.17 10.11 1.30; H 1.62 4.73 1.31; H 6.57 10.11 1.31; H 7.68 2.48 0.68; H 3.47 9.64 0.68; H 4.13 7.39 1.30; H 9.98 2.00 1.31; H 2.28 2.48 0.68; H 3.91 4.25 0.68; H 4.58 2.00 1.30; H 9.53 7.39 1.30"}}, {"copies": 19, "per_nm²": 16.3, "each_further_copy_eV": {"rev-vdW-DF2": 0.38, "r²SCAN+rVV10": 0.39, "optB88-vdW": 0.39, "RPBE": 0.58, "range": "0.20 eV, 46% of their mean size (0.01 eV without RPBE)", "signs": "agree"}, "mean_of_all_copies_eV": {"rev-vdW-DF2": -0.03, "r²SCAN+rVV10": -0.05, "optB88-vdW": -0.04, "RPBE": 0.12}, "in_rev-vdW-DF2": {"copies_by_their_bonds": {"H to 2 Sc and 1 Si": 8, "H to 2 Sc": 8, "H to 3 Sc and 1 Si": 3}, "bonds_to_the_slab_Å": {"H–Sc": "2.08 to 2.14", "H–Si": "1.66 to 1.72"}, "to_the_nearest_other_copy_Å": "2.01 to 2.44", "mean_bader_charge_e": -0.63, "work_function_eV": 4.66, "largest_move_of_a_slab_atom_Å": 0.36, "the_last_copy_is_bonded": "H to 2 Sc and 1 Si", "the_last_copy's_wavenumbers_cm-1": "774 1023 1089", "structure_Å": "H 9.75 10.54 0.72; H 6.41 6.90 0.72; H 1.25 10.04 1.40; H 7.10 4.65 1.40; H 1.69 4.66 1.40; H 6.65 10.04 1.43; H 0.86 10.39 -0.54; H 6.72 5.01 -0.54; H 6.27 10.39 -0.54; H 1.46 1.53 0.71; H 4.79 5.15 0.71; H 4.14 7.37 1.37; H 10.00 1.99 1.37; H 4.35 10.54 0.72; H 6.86 1.52 0.72; H 4.60 1.98 1.39; H 10.20 5.15 0.71; H 9.55 7.37 1.40; H 1.01 6.91 0.71"}}, {"copies": 24, "per_nm²": 20.6, "each_further_copy_eV": {"rev-vdW-DF2": 0.46, "r²SCAN+rVV10": 0.44, "optB88-vdW": 0.44, "RPBE": 0.62, "range": "0.18 eV, 37% of their mean size (0.02 eV without RPBE)", "signs": "agree"}, "mean_of_all_copies_eV": {"rev-vdW-DF2": 0.07, "r²SCAN+rVV10": 0.05, "optB88-vdW": 0.06, "RPBE": 0.22}, "in_rev-vdW-DF2": {"copies_by_their_bonds": {"H to 2 Sc": 10, "H to 2 Sc and 1 Si": 5, "H to 3 Sc and 1 Si": 5, "H to 1 Sc and 1 Si": 4}, "bonds_to_the_slab_Å": {"H–Sc": "1.95 to 2.29", "H–Si": "1.54 to 1.72"}, "to_the_nearest_other_copy_Å": "1.78 to 2.58", "copies_under_a_slab_atom": 1, "mean_bader_charge_e": -0.63, "work_function_eV": 4.71, "largest_move_of_a_slab_atom_Å": 0.78, "the_last_copy_is_bonded": "H to 2 Sc", "the_last_copy's_wavenumbers_cm-1": "565 898 1263", "structure_Å": "H 4.51 1.94 1.48; H 4.50 10.77 0.74; H 6.87 1.64 0.70; H 6.29 10.42 -0.53; H 3.37 9.40 0.73; H 1.49 1.48 0.74; H 6.84 4.92 -0.58; H 7.00 4.77 1.55; H 1.18 9.98 1.35; H 6.72 10.18 1.49; H 1.45 5.00 -0.48; H 1.64 4.59 1.51; H 3.97 7.57 -0.56; H 2.17 7.71 0.71; H 10.35 1.68 -0.53; H 10.03 2.03 1.45; H 6.79 7.50 1.59; H 4.30 7.29 1.53; H 10.15 5.10 0.62; H 9.78 10.59 0.75; H 11.40 6.83 0.67; H 9.58 7.07 -0.56; H 9.44 7.51 1.52; H 4.42 4.62 1.63"}}, {"copies": 27, "per_nm²": 23.2, "mean_of_all_copies_eV": {"rev-vdW-DF2": 0.09, "r²SCAN+rVV10": 0.07, "optB88-vdW": 0.08, "RPBE": 0.24}, "in_rev-vdW-DF2": {"copies_by_their_bonds": {"H to 2 Sc and 1 Si": 12, "H to 2 Sc": 11, "H to 1 Sc and 1 Si": 3, "H to 3 Sc and 1 Si": 1}, "bonds_to_the_slab_Å": {"H–Sc": "1.94 to 2.26", "H–Si": "1.56 to 1.72"}, "to_the_nearest_other_copy_Å": "1.77 to 2.24", "copies_under_a_slab_atom": 5, "mean_bader_charge_e": -0.62, "work_function_eV": 4.78, "largest_move_of_a_slab_atom_Å": 0.96, "the_last_copy_is_bonded": "H to 2 Sc and 1 Si", "the_last_copy's_wavenumbers_cm-1": "746 864 1163", "structure_Å": "H 4.41 10.75 0.74; H 4.44 1.88 1.58; H 6.34 9.82 1.58; H 9.70 1.79 1.65; H 6.95 4.57 1.61; H 10.30 1.79 -0.53; H 9.44 4.34 1.91; H 6.85 5.08 -0.51; H 4.11 4.30 1.90; H 3.10 9.44 0.78; H 8.92 9.83 1.95; H 4.99 5.32 0.72; H 10.68 0.03 0.69; H -0.45 5.23 0.66; H 6.39 7.01 0.68; H 1.04 10.27 1.48; H 1.41 1.63 0.68; H 3.48 7.64 -0.45; H 4.03 7.27 1.46; H 1.54 4.33 1.60; H 1.42 8.22 0.70; H 9.47 7.24 1.64; H 1.49 4.70 -0.55; H 9.99 7.18 -0.42; H 1.20 6.46 0.71; H 6.25 10.43 -0.48; H 6.86 1.59 0.75"}}], "denser_layers": "The search stopped at our limit of 24 copies a nm². The last rows may lie past any real saturation.", "whether_the_methods_agree_on_further_copies": {"margin_eV": 0.05, "on_each_member's_sign": {"agree": 4, "disagree": 3, "too_close_to_tell": 2}, "on_each_pair's_order": {"agree": 29, "disagree": 0, "too_close_to_tell": 7}}, "doubts": ["Some of these results are doubtful; see the notes after them."], "notes_on_the_results": {"doubts": ["With 27 in the cell, atoms of the slab move by up to 1.0 Å, which the listed structures don't show. So those energies include a lifting of atoms or a rebuilding of the face, which wasn't searched for itself. They can lie several eV a cell above the lowest, so no further copy's energy is listed between such a row and the next."]}, "run_times": ["a search for a fragment's layers with the learned potential PET-MAD (91 atoms): 2,305 s on 16 vCPUs (Intel Xeon).", "anneals by molecular dynamics, and relaxations with a learned potential, and not DFT, 10 runs (65 to 91 atoms): 24 to 68 s each on one shared H100.", "relaxations with a learned potential, and not DFT, 10 runs (65 to 91 atoms): 1 s each on one shared H100.", "rev-vdW-DF2 relaxation of a slab in our DFT code, 40 runs (64 to 91 atoms): 35 to 237 s each on 16 vCPUs (AMD EPYC, Intel Xeon).", "rev-vdW-DF2 single point on a slab in our DFT code, with a search for lower electronic states, 12 runs (64 to 91 atoms): 38 to 498 s each on 16 vCPUs (AMD EPYC, Intel Xeon).", "r²SCAN+rVV10 single point on a slab in our DFT code, with a search for lower electronic states, 11 runs (64 to 91 atoms): 99 to 315 s each on 16 vCPUs (AMD EPYC, Intel Xeon).", "optB88-vdW single point on a slab in our DFT code, with a search for lower electronic states, 11 runs (64 to 91 atoms): 30 to 129 s each on 16 vCPUs (AMD EPYC, Intel Xeon).", "RPBE single point on a slab in our DFT code, with a search for lower electronic states, 11 runs (64 to 91 atoms): 29 to 73 s each on 16 vCPUs (AMD EPYC, Intel Xeon).", "rev-vdW-DF2 force constants of an adsorbate by finite differences in our DFT code, 10 runs (65 to 91 atoms): 56 to 198 s each on 16 vCPUs (AMD EPYC, Intel Xeon)."]}